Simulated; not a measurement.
{"formula": "COS", "space_group": "R3m", "property": "spin–orbit splittings at the band edges", "method": {"name": "r²SCAN with spin–orbit coupling", "program": "dft", "known_error": "In our tests on 11 semiconductors with no atom heavier than tellurium, r²SCAN's split-off energies were typically 5% under the measured ones (in Carrier and Wei, arXiv:cond-mat/0403409), while its gaps are usually too narrow, and its spin splittings have had only one test against measurement (Sakano et al., arXiv:1205.3005)."}, "notes": ["The bands, and so the gap, were made self-consistent with spin–orbit coupling, with no atom moved.", "Coordinates of k are in the reciprocal axes of the conventional cell.", "The remaining notes are on the crystal's structure and ground state.", "In a crystal of molecules, the gap in r²SCAN+rVV10 was typically 35 to 45% narrower than by G₀W₀ in our tests."], "structure": {"cell": {"a": 6.016, "c": 5.821}, "sites": [["C", "3a", 0, 0, 0], ["O", "3a", 0, 0, 0.1992], ["S", "3a", 0, 0, 0.7324]], "relaxed_in": "r²SCAN+rVV10", "starting_structure": "a calculated one from the Materials Project"}, "values": {"r²SCAN_gap_without_the_coupling_eV": 5.05, "r²SCAN_gap_with_the_coupling_eV": 5.04, "valence_top_at": "zone-boundary point k = (0.5, 0, 0.5)", "conduction_bottom_at": "near k = (0, 0.17, 0.07)", "valence_spin_splitting_meV": 0, "valence_spin_splitting_coefficient_α_eV_Å": "under 0.05", "conduction_spin_splitting_meV": 3}, "ground_state": {"method": "r²SCAN+rVV10", "program": "dft", "energy_above_hull_meV_per_atom": 162, "magnetic_order": "none"}, "notes_on_the_results": {"notes": ["Without the coupling, neither edge is a threefold level that lies clear of the other bands, so no split-off energy is given.", "Spins at the valence edge: the band's two branches lie within 1 meV of each other. Near the zone-boundary point k = (0.5, 0, 0.5) they have no splitting that is linear in k, or one with a coefficient under 0.05 eV Å.", "Spins at the conduction edge: the band's two branches lie 2.7 meV apart. The edge is a valley away from the k-points at which time reversal makes them meet, so it has no Rashba coefficient."]}, "run_times": {"this_property": ["r²SCAN single point, 2 runs (3 atoms): 1 s (160 k-points) and 3 s (686 k-points) on 4 vCPUs (AMD EPYC).", "r²SCAN single point with band energies, 2 runs (3 atoms, 160 k-points): 2 s (bands at 125 k-points) and 3 s (bands at 53 k-points) on 4 vCPUs (AMD EPYC).", "r²SCAN+SOC single point with band energies (3 atoms, 160 k-points, with a search for the band edges): 20 s on 4 vCPUs (AMD EPYC).", "Together these used 1.9 vCPU-minutes."]}}